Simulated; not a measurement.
{"formula": "Ca2Zn3Ga4Sn", "space_group": "P-4m2", "property": "relaxed structure and formation energy", "method": {"name": "r²SCAN", "program": "dft", "known_error": "On alloys and other crystals with few anions or none in our tests, it missed measured formation enthalpies by 0.05 eV per atom and volumes by 1.5% on average. Its competing phases and elements may have used any of our builds. Put on one zero, their energies agreed within 0.13 meV per atom in nine of ten, but about one magnetic run in fifty ended in another state."}, "notes": ["A learned potential took the relaxation's first steps, and DFT finished it. No distortion of lower symmetry was looked for, except any that an order of spins or orbitals brings, so the crystal may be unstable against one.", "The values with spin–orbit coupling rest on a further run, with no atom moved. All the others leave it out.", "The hull is built from a list of measured and predicted phases of these elements, in the same method. Most of those were relaxed by a learned potential and then loosely by DFT, which in a few left the potential's cell as it was.", "The states at the Fermi level are averaged over about 0.1 eV.", "A label such as Zn1 counts that element's sites, in the structure's order.", "Our list of phases has no other structure of this formula, so none was compared.", "r²SCAN puts grey tin, the reference for Sn, about 0.1 eV per atom too far below white tin, the metal (against the real difference in Mehl et al., arXiv:2010.07168). So a metal's formation energy can be about 0.1 eV too high for each Sn atom, as our fit to measured intermetallics also finds, with a wide scatter. That changes its energy above the hull only where elemental Sn is a competing phase."], "values": {"formation_energy_eV_per_atom": -0.367, "energy_above_hull_meV_per_atom": 51, "cohesive_energy_eV_per_atom": 2.69, "band_gap_eV": 0.0, "states_at_fermi_level_per_eV_per_atom": 0.19, "unenhanced_sommerfeld_coefficient_mJ_per_K2_per_mol_of_atoms": 0.45, "density_g_per_cm3": 5.6, "volume_Å3_per_atom": 19.98, "magnetic_order": "none", "formation_energy_with_spin_orbit_eV_per_atom": -0.367, "band_gap_with_spin_orbit_eV": 0.0, "states_at_fermi_level_with_spin_orbit_per_eV_per_atom": 0.19, "dimensions_of_bonding": 3, "is_polar": false, "nearest_neighbours_Å": {"Zn–Ga": 2.44, "Ga–Sn": 2.71, "Ca–Zn": 3.2}, "neighbours": {"Ca": "6 Zn (4 at 3.20 and 2 at 3.65 Å), 8 Ga (4 at 3.25 and 4 at 3.37 Å) and 2 Sn at 3.65 Å", "Zn1": "4 Ga at 2.71 Å, 4 Sn at 2.99 Å and 4 Ca at 3.65 Å [distorted cuboctahedron]", "Zn2": "5 Ga (1 at 2.44 and 4 at 2.57 Å) and 4 Ca at 3.20 Å", "Ga1 and Ga2": "4 Zn at 2.57 Å, 4 Ga at 2.99 Å and 4 Ca at 3.37 Å [distorted cuboctahedron]", "Ga3": "3 Zn (1 at 2.44 and 2 at 2.71 Å), 2 Sn at 2.71 Å and 4 Ca at 3.25 Å", "Sn": "4 Ga at 2.71 Å, 4 Zn at 2.99 Å and 4 Ca at 3.65 Å [distorted cuboctahedron]"}, "lowest_mixture_of_other_formulas": [{"formula": "CaZnGa3", "space_group": "I-4m2", "share_of_atoms": 0.667, "formation_energy_eV_per_atom": -0.438, "structure_is_from": "Alexandria"}, {"formula": "CaZnSn", "space_group": "P6_3mc", "share_of_atoms": 0.174, "formation_energy_eV_per_atom": -0.59, "structure_is_from": "the Materials Project"}, {"formula": "Ca4Zn51", "space_group": "R-3", "share_of_atoms": 0.117, "formation_energy_eV_per_atom": -0.196, "structure_is_from": "the Materials Project"}, {"formula": "Sn", "share_of_atoms": 0.042}], "energy_above_that_mixture_meV_per_atom": 51}, "structure": {"cell": {"a": 4.222, "c": 11.211}, "sites": [["Ca", "2g", 0, 0.5, 0.2657], ["Zn", "1a", 0, 0, 0], ["Zn", "2g", 0, 0.5, 0.631], ["Ga", "1c", 0.5, 0.5, 0.5], ["Ga", "1d", 0, 0, 0.5], ["Ga", "2g", 0, 0.5, 0.8483], ["Sn", "1b", 0.5, 0.5, 0]], "relaxed_in": "r²SCAN", "before_relaxation": {"source": "a calculated one from the Alexandria database", "space_group": "P-4m2", "cell": {"a": 4.285, "c": 11.297}, "sites": [["Ca", "2g", 0, 0.5, 0.262], ["Zn", "1a", 0, 0, 0], ["Zn", "2g", 0, 0.5, 0.6317], ["Ga", "1c", 0.5, 0.5, 0.5], ["Ga", "1d", 0, 0, 0.5], ["Ga", "2g", 0, 0.5, 0.8484], ["Sn", "1b", 0.5, 0.5, 0]]}}, "notes_on_the_results": {"notes": ["The formation energy is relative to fcc Ca, hcp Zn, α-Ga and grey Sn.", "No lower state came from starting with parallel spins."]}, "run_times": {"relaxation_and_ground_state": ["The learned potential PET-MAD, first guess at the structure, which DFT may not use (10 atoms): 10 s on 4 vCPUs (AMD EPYC).", "r²SCAN single point, 5 runs (10 atoms): from 12 s (196 k-points, light settings) to 23 s (432 k-points) on 4 vCPUs (AMD EPYC), summing to 85 s.", "r²SCAN relaxation, 2 runs (10 atoms): 13 s (196 k-points, 6 steps) and 13 s (432 k-points, 5 steps) on 16 vCPUs (AMD EPYC).", "r²SCAN single point with band energies (10 atoms, 256 k-points, bands at 121 k-points): 12 s on 16 vCPUs (AMD EPYC).", "r²SCAN single point with density of states (10 atoms, 147 k-points, 1,176-point k-mesh for the density of states): 13 s on 16 vCPUs (AMD EPYC).", "r²SCAN+SOC single point with density of states (10 atoms, 147 k-points, 1,176-point k-mesh for the density of states): 39 s on 16 vCPUs (AMD EPYC).", "Together these used 30 vCPU-minutes."]}}